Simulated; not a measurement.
{"formula": "Mg3HgSe4", "space_group": "P-43m", "property": "spin–orbit splittings at the band edges", "method": {"name": "r²SCAN with spin–orbit coupling", "program": "dft", "known_error": "In our tests on 11 semiconductors with no atom heavier than tellurium, r²SCAN's split-off energies were typically 5% under the measured ones (in Carrier and Wei, arXiv:cond-mat/0403409), while its gaps are usually too narrow, and its spin splittings have had only one test against measurement (Sakano et al., arXiv:1205.3005)."}, "notes": ["The bands, and so the gap, were made self-consistent with spin–orbit coupling, with no atom moved.", "The remaining notes are on the crystal's structure and ground state.", "The gap in r²SCAN+rVV10 is typically 20 to 30% too narrow, by our tests.", "With spin–orbit coupling a gap in r²SCAN+rVV10 is usually too narrow, so it needn't be nearer the real one than the gap without."], "structure": {"cell": {"a": 5.979}, "sites": [["Mg", "3c", 0, 0.5, 0.5], ["Hg", "1a", 0, 0, 0], ["Se", "4e", 0.2575, 0.2575, 0.2575]], "relaxed_in": "r²SCAN+rVV10", "starting_structure": "a calculated one, made by putting other elements into a structure from the Materials Project or the Crystallography Open Database and relaxing it with the learned potential PET-OMat"}, "values": {"r²SCAN_gap_without_the_coupling_eV": 1.87, "r²SCAN_gap_with_the_coupling_eV": 1.76, "valence_top_at": "Γ", "conduction_bottom_at": "Γ", "valence_split_off_energy_eV": 0.35, "valence_spin_splitting_meV": 0, "conduction_spin_splitting_meV": 0, "conduction_spin_splitting_coefficient_α_eV_Å": "under 0.05"}, "ground_state": {"method": "r²SCAN+rVV10", "program": "dft", "energy_above_hull_meV_per_atom": 31, "magnetic_order": "none"}, "notes_on_the_results": {"notes": ["Without the coupling, the valence edge at Γ is a threefold level. With it, the edge there is fourfold, counting spins, and a twofold level lies 348 meV lower, which is the split-off energy.", "Without the coupling, the conduction edge isn't a threefold level that lies clear of the other bands, so it gets no split-off energy.", "Spins at the valence edge: the band's two branches lie within 1 meV of each other. At Γ the level is fourfold, or nearly, so no one linear coefficient describes it.", "Spins at the conduction edge: the band's two branches lie within 1 meV of each other. Near Γ they have no splitting that is linear in k, or one with a coefficient under 0.05 eV Å."]}, "run_times": {"this_property": ["r²SCAN single point, 2 runs (8 atoms): 7 s (54 k-points) and 8 s (256 k-points) on 4 vCPUs.", "r²SCAN single point with band energies, 2 runs (8 atoms, 54 k-points): 6 s (bands at 2 k-points) and 9 s (bands at 19 k-points) on 4 vCPUs.", "r²SCAN+SOC single point with band energies (8 atoms, 54 k-points, with a search for the band edges over many further k-points): 20 s on 16 vCPUs (AMD EPYC).", "Together these used 7.3 vCPU-minutes."]}}